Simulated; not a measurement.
{"formula": "Ba2Sn2Bi2As", "space_group": "C2/m", "property": "relaxed structure and formation energy", "method": {"name": "r²SCAN+rVV10", "program": "dft"}, "notes": ["A learned potential took the relaxation's first steps, and DFT finished it. No distortion of lower symmetry was looked for, except any that an order of spins or orbitals brings, so the crystal may be unstable against one.", "The values with spin–orbit coupling rest on a further run, with no atom moved. All the others leave it out.", "The hull is built from a list of measured and predicted phases of these elements, in the same method. Most of those were relaxed by a learned potential and then loosely by DFT, which in a few left the potential's cell as it was.", "Without spin–orbit coupling, which lowers free atoms of Tl, Pb, Bi and Po, the cohesive energy is too high.", "The states at the Fermi level are averaged over about 0.1 eV.", "Our list of phases has no other structure of this formula, so none was compared."], "caution": "Some of these results are doubtful; see the notes after them.", "structure": {"cell": {"a": 13.351, "b": 4.388, "c": 9.014, "beta": 114.33}, "sites": [["Ba", "4i", 0.4863, 0, 0.7278], ["Sn", "4i", 0.222, 0, 0.1184], ["Bi", "4i", 0.2001, 0, 0.6236], ["As", "2a", 0, 0, 0]], "relaxed_in": "r²SCAN+rVV10", "before_relaxation": {"source": "a calculated one from the Alexandria database", "space_group": "C2/m", "cell": {"a": 13.55, "b": 4.458, "c": 8.942, "beta": 112.1}, "sites": [["Ba", "4i", 0.4912, 0, 0.732], ["Sn", "4i", 0.219, 0, 0.111], ["Bi", "4i", 0.2076, 0, 0.6139], ["As", "2a", 0, 0, 0]]}}, "values": {"formation_energy_eV_per_atom": -0.663, "energy_above_hull_meV_per_atom": 93, "cohesive_energy_eV_per_atom": 3.45, "band_gap_eV": 0.0, "states_at_fermi_level_per_eV_per_atom": 0.46, "unenhanced_sommerfeld_coefficient_mJ_per_K2_per_mol_of_atoms": 1.09, "density_g_per_cm3": 6.94, "volume_Å3_per_atom": 34.37, "magnetic_order": "none", "formation_energy_with_spin_orbit_eV_per_atom": -0.672, "band_gap_with_spin_orbit_eV": 0.0, "states_at_fermi_level_with_spin_orbit_per_eV_per_atom": 0.4, "dimensions_of_bonding": 3, "is_polar": false, "nearest_neighbours_Å": {"Sn–As": 2.7, "Sn–Bi": 3.05, "Ba–As": 3.24}, "neighbours": {"Ba": "2 As at 3.24 Å, 5 Bi (1 at 3.54, 2 at 3.81 and 2 at 4.01 Å) and 1 Sn at 3.56 Å", "Sn": "1 As at 2.70 Å, 2 Bi at 3.05 Å and 2 Sn at 3.35 Å", "Bi": "2 Sn at 3.05 Å (92° apart), 5 Ba (1 at 3.54, 2 at 3.81 and 2 at 4.01 Å) and 2 Bi at 3.74 Å", "As": "2 Sn at 2.70 Å (180° apart) and 4 Ba at 3.24 Å [AsSn₂Ba₄ octahedron, angles 85 to 95°]"}, "lowest_mixture_of_other_formulas": [{"formula": "BaBi2", "space_group": "P2_1/m", "share_of_atoms": 0.429, "formation_energy_eV_per_atom": -0.817, "structure_is_by_analogy": true}, {"formula": "Ba3Sn2As4", "space_group": "P2_1/c", "share_of_atoms": 0.321, "formation_energy_eV_per_atom": -1.022, "structure_is_from": "the Materials Project"}, {"formula": "Sn", "share_of_atoms": 0.143}, {"formula": "BaSn2", "space_group": "P-3m1", "share_of_atoms": 0.107, "formation_energy_eV_per_atom": -0.726, "structure_is_from": "the Materials Project"}], "energy_above_that_mixture_meV_per_atom": 93}, "notes_on_the_results": {"notes": ["In a separate calculation of its elastic constants at 0 K, a strain lowered the structure's energy, so it came out mechanically unstable. These values are for it undistorted.", "The formation energy is relative to bcc Ba, grey Sn, rhombohedral Bi and grey As.", "No lower state came from starting with parallel or opposed spins."], "on_the_method": {"known_error": "On compounds with a large volume per atom in our tests, it missed measured formation enthalpies by 0.06 eV per atom and volumes by 1.7% on average. Its competing phases and elements may have used any of our builds. Put on one zero, their energies agreed within 0.13 meV per atom in nine of ten, but about one magnetic run in fifty ended in another state."}}, "run_times": {"relaxation_and_ground_state": ["The learned potential PET-MAD, first guess at the structure, which DFT may not use (7 atoms): 10 s on 4 vCPUs (Intel Xeon).", "r²SCAN+rVV10 single point, 4 runs (7 atoms): from 7 s (160 k-points, light settings) to 11 s (144 k-points, light settings) on 4 vCPUs, summing to 38 s.", "r²SCAN+rVV10 single point, 8 runs: from 6 s (7 atoms, 144 k-points, spin-polarised, light settings) to 34 s (14 atoms, 72 k-points, spin-polarised, light settings) on 16 vCPUs, summing to 96 s.", "r²SCAN+rVV10 relaxation (7 atoms, 200 k-points, 10 steps): 20 s on 16 vCPUs (AMD EPYC).", "r²SCAN+rVV10 single point with band energies (7 atoms, 200 k-points, bands at 254 k-points): 10 s on 16 vCPUs (AMD EPYC).", "r²SCAN+rVV10 single point with density of states (7 atoms, 100 k-points, 800-point k-mesh for the density of states): 10 s on 16 vCPUs (AMD EPYC).", "r²SCAN+rVV10+SOC single point with density of states (7 atoms, 100 k-points, 800-point k-mesh for the density of states): 26 s on 16 vCPUs (AMD EPYC).", "Together these used 46 vCPU-minutes."]}}